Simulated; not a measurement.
{"formula": "InAsSe3S", "space_group": "P1", "property": "electric field gradients and quadrupole couplings", "method": {"name": "r²SCAN+rVV10", "program": "dft", "known_error": "In our tests on 74 crystals, 83 quadrupole couplings of various elements lay typically 10% from the measured ones, and within 25% four times in five, though small ones can be far off."}, "notes": ["The gradients are for atoms at rest. Vzz is the tensor's principal value of largest size. A coupling is the size of eQVzz/h, for the isotope's tabulated quadrupole moment Q (Stone, IAEA, INDC(NDS)-0833, 2021). A site's number counts its element's sites in the structure's order.", "Spin–orbit coupling is left out, which can move the gradients at and beside In. In our tests it moved some heavy elements' by next to nothing, and Bi's in Bi₂Se₃ by over half.", "The remaining notes are on the crystal's structure and ground state.", "The gap in r²SCAN+rVV10 is typically 20 to 30% too narrow, by our tests."], "caution": "Some of these results are doubtful; see the notes after them.", "values": {"sites": {"In": {"Vzz_1e21_V_per_m2": 6.59, "asymmetry": 0.23, "isotope": "115In", "quadrupole_coupling_size_MHz": 123, "highest_NQR_line_MHz": 20.4}, "As": {"Vzz_1e21_V_per_m2": -1.13, "asymmetry": 0.99, "isotope": "75As", "quadrupole_coupling_size_MHz": 8.47, "highest_NQR_line_MHz": 4.87}, "Se1": {"Vzz_1e21_V_per_m2": 43.4, "asymmetry": 0.89}, "Se2": {"Vzz_1e21_V_per_m2": 44.3, "asymmetry": 0.84}, "Se3": {"Vzz_1e21_V_per_m2": 45.6, "asymmetry": 0.94}, "S": {"Vzz_1e21_V_per_m2": 19.0, "asymmetry": 0.83, "isotope": "33S", "quadrupole_coupling_size_MHz": 31.9, "highest_NQR_line_MHz": 17.7}}}, "structure": {"cell": {"a": 5.827, "b": 5.88, "c": 6.371, "alpha": 117.74, "beta": 116.73, "gamma": 89.52}, "sites": [["In", "1a", 0, 0, 0], ["As", "1a", 0.757, 0.2529, 0.4951], ["Se", "1a", 0.1447, 0.1709, 0.7561], ["Se", "1a", 0.4249, 0.8593, 0.2346], ["Se", "1a", 0.6156, 0.5863, 0.7544], ["S", "1a", 0.8446, 0.373, 0.2566]], "relaxed_in": "r²SCAN+rVV10", "starting_structure": "a calculated one from the Open Quantum Materials Database"}, "ground_state": {"method": "r²SCAN+rVV10", "program": "dft", "energy_above_hull_meV_per_atom": 96, "magnetic_order": "none"}, "notes_on_the_results": {"notes": ["By Löwdin's projections, As's p orbital along the axis of Vzz holds 0.97 electrons, and the two across it 0.94 each on average. These counts move charge from anions to cations, so they compare only between sites with like neighbours, and to about 0.03 electron. In our tests an imbalance of under 0.2 electron followed the gradient poorly.", "Where the asymmetry is near 1, Vzz's sign and axis say little."]}, "run_times": {"this_property": ["r²SCAN+rVV10 single point with electric field gradients (6 atoms, 294 k-points): 14 s on 16 vCPUs (AMD EPYC).", "r²SCAN+rVV10 single point (6 atoms, 294 k-points): 19 s on 16 vCPUs (AMD EPYC).", "Together these used 8.8 vCPU-minutes."]}}